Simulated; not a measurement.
{"formula": "SrCuHg2F8", "space_group": "P-1", "property": "relaxed structure and formation energy", "method": {"name": "r²SCAN+U (U = 3 eV on Cu)", "program": "our DFT code", "known_error": "On oxides, oxysalts and halides of mono- and divalent Cu in our tests, each left out of the fit of its elements' energies, it missed measured formation enthalpies by 0.02 eV per atom on average. Its competing phases and elements may have used any of our builds. Put on one zero, their energies agreed within 0.13 meV per atom in nine of ten, but about one magnetic run in fifty ended in another state."}, "notes": ["A learned potential took the relaxation's first steps, and DFT finished it. No distortion of lower symmetry was looked for, except any that an order of spins or orbitals brings, so the crystal may be unstable against one.", "The values with spin–orbit coupling rest on a further run, with no atom moved and the spins started along c. All the others leave it out. In our tests on six compounds, our DFT code and VASP differed by 0.01 eV per atom on average in the coupling's effect on the formation energy.", "The hull is built from a list of measured and predicted phases of these elements, in the same method. Most of those were relaxed by a learned potential and then loosely by DFT, which in a few left the potential's cell as it was.", "The energies of the metals with a U, and of O₂, F₂ and Cl₂, each have a shift that is fitted to measured formation enthalpies.", "A label such as F1 counts that element's sites, in the structure's order.", "Our list of phases has no other structure of this formula, so none was compared.", "In our tests on five chlorides and bromides, the gap in r²SCAN with a U was up to 1.5 eV too narrow. We have tested no fluoride, whose gap may be several eV too narrow.", "r²SCAN+U can choose the wrong magnetic order, or give one to a crystal that really has none."], "caution": "Some of these results are doubtful; see the notes after them.", "structure": {"cell": {"a": 3.995, "b": 5.516, "c": 7.837, "alpha": 85.15, "beta": 88.79, "gamma": 86.13}, "sites": [["Sr", "1a", 0, 0, 0], ["Cu", "1b", 0, 0, 0.5], ["Hg", "2i", 0.4794, 0.4749, 0.2618], ["F", "2i", 0.045, 0.3274, 0.7605], ["F", "2i", 0.0688, 0.1651, 0.2843], ["F", "2i", 0.3908, 0.7706, 0.4819], ["F", "2i", 0.5048, 0.7442, 0.9803]], "relaxed_in": "r²SCAN+U (U = 3 eV on Cu)", "before_relaxation": {"source": "a calculated one from the Alexandria database", "space_group": "P-1", "cell": {"a": 4.09, "b": 5.622, "c": 7.992, "alpha": 85.11, "beta": 88.73, "gamma": 86.51}, "sites": [["Sr", "1a", 0, 0, 0], ["Cu", "1b", 0, 0, 0.5], ["Hg", "2i", 0.4727, 0.4739, 0.2599], ["F", "2i", 0.0464, 0.3395, 0.7713], ["F", "2i", 0.0801, 0.1509, 0.2845], ["F", "2i", 0.372, 0.7629, 0.485], ["F", "2i", 0.4984, 0.7494, 0.9773]]}}, "values": {"formation_energy_eV_per_atom": -2.314, "energy_above_hull_meV_per_atom": 40, "band_gap_eV": 2.56, "gap_is_direct": false, "least_direct_gap_eV": 2.8, "density_g_per_cm3": 6.81, "volume_Å3_per_atom": 14.3, "magnetic_order": "ferromagnetic", "kind_of_order_is_decided_in_this_method": false, "net_moment_μB_per_formula_unit": 1.0, "formation_energy_with_spin_orbit_eV_per_atom": -2.304, "band_gap_with_spin_orbit_eV": 2.49, "dimensions_of_bonding": 3, "is_polar": false, "nearest_neighbours_Å": {"Cu–F": 1.88, "Hg–F": 2.25, "Sr–F": 2.39}, "neighbours": {"Sr": "8 F (2 at 2.39, 4 at 2.50 and 2 at 2.52 Å) [SrF₈ cube]", "Cu": "4 F (2 at 1.88 and 2 at 1.95 Å) [CuF₄ square, angles 85 to 95°]", "Hg": "7 F at 2.25 to 2.56 Å [1 more F at 2.81 Å]", "F1": "2 Hg at 2.25 and 2.30 Å and 1 Sr at 2.50 Å", "F2": "1 Cu at 1.88 Å, 1 Hg at 2.44 Å and 1 Sr at 2.50 Å", "F3": "1 Cu at 1.95 Å and 2 Hg at 2.37 and 2.48 Å", "F4": "2 Hg at 2.33 and 2.56 Å and 2 Sr at 2.39 and 2.52 Å"}, "shortest_distances_of_other_pairs_Å": {"Cu–Hg": 3.64, "Hg–Hg": 3.78, "Sr–Hg": 3.83, "Sr–Cu": 3.92, "Sr–Sr": 3.99, "Cu–Cu": 3.99}, "lowest_mixture_of_other_formulas": [{"formula": "HgF2", "space_group": "Fm-3m", "share_of_atoms": 0.5, "formation_energy_eV_per_atom": -1.628, "structure_is_from": "the Materials Project"}, {"formula": "SrCuF4", "space_group": "I4/mcm", "share_of_atoms": 0.5, "formation_energy_eV_per_atom": -3.081, "structure_is_from": "the Materials Project"}], "energy_above_that_mixture_meV_per_atom": 40}, "notes_on_the_results": {"notes": ["Another state ties with parallel spins, which are shown by convention.", "The lowest orders that were compared lie within 1 meV per magnetic atom of each other, so in this method the crystal would order only below about 10 K, if at all, unless other pairs of spins couple more strongly.", "Through its 8 F, Sr shares edges with 2 Sr and 6 Hg, and corners with 2 Cu and 2 Hg. Through its 4 F, Cu shares corners with 2 Sr and 6 Hg. Through its 7 F, Hg shares edges with 3 Sr and 2 Hg, and corners with 1 Sr, 3 Cu and 2 Hg.", "The formation energy is relative to fcc Sr (ferromagnetic in r²SCAN, unlike the real metal; the moments lower that metal by about 8 meV per Sr atom), Cu's fitted energy, solid Hg and F₂'s fitted energy.", "The magnetic order is undecided, since the lowest states are too close to rank with confidence.", "The gap depends on the order: in r²SCAN+U and on the same k-points, another state, with opposed spins and no net moment, has a gap that is 0.09 eV wider.", "Occupations of the d shells' natural orbitals, out of 1 for each spin, with U = 3 eV on Cu: Cu, majority 1.00 × 2, 0.99 × 2, 0.98 and minority 1.00 × 2, 0.99, 0.98, 0.23.", "The electrons with a U may settle in several states, and this is the lowest that a search found in this cell.", "The band gap runs from the top of the valence bands at a point near k = (0.28, 0.05, −0.42) in the majority spin to the bottom of the conduction bands at Γ in the other. The least direct gap within one spin lies at Γ. Here k is in the reciprocal axes of the conventional cell."]}, "run_times": {"relaxation_and_ground_state": ["The learned potential PET-MAD, first guess at the structure, which DFT may not use (12 atoms): 15 s on 4 vCPUs (AMD EPYC).", "Our DFT code, r²SCAN+U single point, 11 runs (12 atoms): from 5 s (36 k-points, light settings) to 29 s (60 k-points, spin-polarised) on 4 vCPUs, summing to 2.7 min.", "Our DFT code, r²SCAN+U single point, 10 runs (spin-polarised): from 4 s (24 atoms, 18 k-points, light settings) to 32 s (12 atoms, 224 k-points) on 16 vCPUs, summing to 2.6 min.", "Our DFT code, r²SCAN+U search for the lowest filling of the orbitals, 2 runs (12 atoms, 18 k-points, spin-polarised, light settings): 11 to 15 s each on 4 vCPUs (Intel Xeon).", "Our DFT code, r²SCAN+U relaxation (12 atoms, 60 k-points, spin-polarised, 7 steps): 16 s on 16 vCPUs (Intel Xeon).", "Our DFT code, r²SCAN+U single point with band energies, 2 runs (12 atoms, 240 k-points, spin-polarised): 18 s (bands at 198 k-points) and 38 s (bands at 22 k-points) on 16 vCPUs.", "Our DFT code, r²SCAN+U single point with band energies (12 atoms, 36 k-points, bands at 19 k-points, spin-polarised): 10 s on 4 vCPUs (AMD EPYC).", "Our DFT code, r²SCAN+U+SOC single point with band energies (12 atoms, 36 k-points, bands at 19 k-points): 26 s on 16 vCPUs (Intel Xeon).", "Together these used 83 vCPU-minutes."]}}